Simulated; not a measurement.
{"formula": "C9H13CuIN9S3", "space_group": "P-1", "property": "relaxed structure and formation energy", "method": {"name": "r²SCAN+rVV10", "program": "dft", "known_error": "On molecular and organic crystals with hydrogen in our tests, none with a Hubbard U, it put 14 formation energies 0.1 eV per atom below their measured enthalpies, and made volumes 5% too small, on average. Its competing phases and elements may have used any of our builds. Put on one zero, their energies agreed within 0.13 meV per atom in nine of ten, but about one magnetic run in fifty ended in another state."}, "notes": ["DFT took every step of the relaxation. No distortion of lower symmetry was looked for, except any that an order of spins or orbitals brings, so the crystal may be unstable against one.", "The values with spin–orbit coupling rest on a further run, with no atom moved. All the others leave it out.", "The hull is built from a list of measured and predicted phases of these elements, in the same method. Most of those were relaxed by a learned potential and then loosely by DFT, which in a few left the potential's cell as it was.", "In our tests the cohesive energies of 22 transition metals missed by 0.4 eV per atom on average, and a compound carries its elements' errors in proportion.", "The formation energy leaves out zero-point energy, which matters with so much hydrogen, and in our tests those of compounds rich in N–H bonds lay 0.06 to 0.19 eV per atom below their measured enthalpies.", "An organic compound can lie far above the hull and still keep, since its bonds change only over high barriers.", "The groups are judged by their atoms' distances, and leave out bonds to metals.", "A label such as C1 counts that element's sites, in the structure's order.", "The formation energy is relative to fcc Cu, graphite, N₂ molecules, H₂ molecules, orthorhombic S₈ and solid I₂.", "Our list of phases has no other structure of this formula, so none was compared.", "r²SCAN+rVV10 puts Cu's and Ag's filled d levels too high, so such a compound's gap is typically 0.6 to 1.1 eV too narrow, and can close."], "structure": {"cell": {"a": 6.923, "b": 10.786, "c": 11.703, "alpha": 104.56, "beta": 92.56, "gamma": 98.91}, "sites": [["Cu", "2i", 0.1921, 0.0377, 0.0226], ["C", "2i", 0.0647, 0.7207, 0.5934], ["C", "2i", 0.1017, 0.8076, 0.7857], ["C", "2i", 0.1061, 0.4139, 0.282], ["C", "2i", 0.2332, 0.0231, 0.2762], ["C", "2i", 0.2577, 0.566, 0.0295], ["C", "2i", 0.2663, 0.0812, 0.4988], ["C", "2i", 0.4003, 0.2132, 0.3614], ["C", "2i", 0.4437, 0.771, 0.1681], ["C", "2i", 0.4749, 0.27, 0.0119], ["N", "2i", 0.0167, 0.6998, 0.6993], ["N", "2i", 0.1727, 0.8345, 0.607], ["N", "2i", 0.1936, 0.8876, 0.7264], ["N", "2i", 0.2913, 0.0804, 0.1925], ["N", "2i", 0.3007, 0.1054, 0.3844], ["N", "2i", 0.3666, 0.1588, 0.9523], ["N", "2i", 0.3961, 0.2008, 0.2467], ["N", "2i", 0.4054, 0.6826, 0.0602], ["N", "2i", 0.4178, 0.1326, 0.8382], ["H", "2i", 0.0112, 0.6529, 0.509], ["H", "2i", 0.0156, 0.4726, 0.2472], ["H", "2i", 0.1124, 0.0815, 0.5142], ["H", "2i", 0.1835, 0.4702, 0.3666], ["H", "2i", 0.1138, 0.5937, 1.0425], ["H", "2i", 0.2862, 0.504, 0.0868], ["H", "2i", 0.2144, 0.382, 0.2218], ["H", "2i", 0.2809, 0.9784, 0.7624], ["H", "2i", 0.265, 0.5161, -0.0632], ["H", "2i", 0.3034, -0.0126, 0.501], ["H", "2i", 0.3551, 0.1591, 0.5668], ["H", "2i", 0.4697, 0.298, 0.4297], ["H", "2i", 0.4751, 0.3139, 0.1059], ["S", "2i", 0.0829, 0.8311, 0.9338], ["S", "2i", 0.0923, 0.8701, 0.2524], ["S", "2i", 0.3119, 0.7621, 0.2896], ["I", "2i", 0.3538, 0.434, 0.6839]], "relaxed_in": "r²SCAN+rVV10", "before_relaxation": {"source": "a measured one from the Crystallography Open Database", "space_group": "P-1", "cell": {"a": 7.114, "b": 11.089, "c": 11.82, "alpha": 104.97, "beta": 92.26, "gamma": 100.76}, "sites": [["Cu", "2i", 0.2022, 0.033, 0.0241], ["C", "2i", 0.0657, 0.7233, 0.5963], ["C", "2i", 0.1001, 0.8058, 0.7872], ["C", "2i", 0.1098, 0.4141, 0.2838], ["C", "2i", 0.2327, 0.0219, 0.2795], ["C", "2i", 0.2552, 0.5683, 0.0287], ["C", "2i", 0.2706, 0.0778, 0.5019], ["C", "2i", 0.3945, 0.21, 0.3655], ["C", "2i", 0.4362, 0.7764, 0.1626], ["C", "2i", 0.4807, 0.2674, 0.0129], ["N", "2i", 0.0153, 0.7006, 0.6994], ["N", "2i", 0.176, 0.8329, 0.6097], ["N", "2i", 0.1941, 0.8838, 0.7289], ["N", "2i", 0.2869, 0.0795, 0.1976], ["N", "2i", 0.2999, 0.1026, 0.3871], ["N", "2i", 0.377, 0.1565, 0.9558], ["N", "2i", 0.39, 0.2006, 0.2525], ["N", "2i", 0.4006, 0.6864, 0.058], ["N", "2i", 0.4265, 0.127, 0.8416], ["H", "2i", 0.0248, 0.6654, 0.5233], ["H", "2i", 0.04, 0.4513, 0.2354], ["H", "2i", 0.1356, 0.0611, 0.5112], ["H", "2i", 0.151, 0.4746, 0.3589], ["H", "2i", 0.1623, 0.5702, 0.9683], ["H", "2i", 0.1921, 0.5601, 0.0974], ["H", "2i", 0.2201, 0.391, 0.2462], ["H", "2i", 0.2597, 0.9588, 0.7633], ["H", "2i", 0.3156, 0.497, 0.001], ["H", "2i", 0.3227, 0.0051, 0.5063], ["H", "2i", 0.3343, 0.1509, 0.5632], ["H", "2i", 0.4558, 0.2822, 0.4236], ["H", "2i", 0.4732, 0.3084, 0.0914], ["S", "2i", 0.0806, 0.8288, 0.9333], ["S", "2i", 0.0962, 0.8684, 0.2519], ["S", "2i", 0.3085, 0.7704, 0.2861], ["I", "2i", 0.3407, 0.4282, 0.6889]]}}, "values": {"formation_energy_eV_per_atom": -0.015, "energy_above_hull_meV_per_atom": 229, "cohesive_energy_eV_per_atom": 4.4, "band_gap_eV": 1.44, "gap_is_direct": false, "least_direct_gap_eV": 1.45, "density_g_per_cm3": 2.13, "volume_Å3_per_atom": 11.56, "magnetic_order": "none", "formation_energy_with_spin_orbit_eV_per_atom": -0.015, "band_gap_with_spin_orbit_eV": 1.43, "least_direct_gap_with_spin_orbit_eV": 1.43, "covalent_groups_of_non_metals_per_formula_unit": {"C3H5N3S": 1, "C6H8N6S2": 1}, "dimensions_of_bonding": 1, "is_polar": false, "nearest_neighbours_Å": {"N–H": 1.04, "C–H": 1.08, "C–N": 1.3, "C–S": 1.7, "Cu–N": 1.99, "H–I": 2.94}, "neighbours": {"Cu": "2 N at 1.99 and 2.00 Å (106° apart), 2 S at 2.20 and 2.54 Å and 1 Cu at 2.65 Å [CuN₂S₂ tetrahedron, uneven bonds, angles 93 to 124°]", "C1, C7 and C9": "1 H at 1.08 Å and 2 N at 1.30 to 1.36 Å (N–C–N 110 to 112°)", "C2, C4 and C8": "2 N at 1.32 to 1.37 Å (104 to 110° apart) and 1 S at 1.70 to 1.74 Å", "C3, C5 and C6": "3 H at 1.08 to 1.09 Å and 1 N at 1.45 Å", "N1, N5 and N8": "3 C at 1.34 to 1.45 Å", "N2, N7 and N9": "1 C at 1.30 to 1.32 Å and 1 N at 1.36 to 1.37 Å (C–N–N 104 to 107°)", "N3": "1 H at 1.04 Å, 1 C at 1.34 Å and 1 N at 1.36 Å (C–N–N 112°)", "N4 and N6": "1 C at 1.32 to 1.33 Å, 1 N at 1.37 Å (C–N–N 108°) and 1 Cu at 1.99 to 2.00 Å", "H1, H2, H3, H4, H5, H6, H7, H9, H10, H11, H12 and H13": "1 C at 1.08 to 1.09 Å", "H8": "1 N at 1.04 Å, facing 1 N at 1.77 Å (N–H···N 174°)", "S1": "1 C at 1.70 Å and 2 Cu at 2.20 and 2.54 Å", "S2 and S3": "1 C at 1.73 to 1.74 Å and 1 S at 2.14 Å (C–S–S 97 to 100°)", "I": "3 H (1 at 2.94, 1 at 2.96 and 1 at 2.99 Å)"}, "lowest_mixture_of_other_formulas": [{"formula": "C3H6N6", "space_group": "P2_1/c", "share_of_atoms": 0.514, "formation_energy_eV_per_atom": -0.23}, {"formula": "NH4I", "space_group": "P4/nmm", "share_of_atoms": 0.167, "formation_energy_eV_per_atom": -0.499, "structure_is_from": "the Materials Project"}, {"formula": "C", "share_of_atoms": 0.147}, {"formula": "CuS2", "space_group": "Pnnm", "share_of_atoms": 0.083, "formation_energy_eV_per_atom": -0.214, "structure_is_from": "the Materials Project"}, {"formula": "(NH4)2S5", "space_group": "P2_1/c", "share_of_atoms": 0.083, "formation_energy_eV_per_atom": -0.3, "structure_is_from": "the Materials Project"}, {"formula": "N2", "space_group": "P4_2/mnm", "share_of_atoms": 0.006, "formation_energy_eV_per_atom": -0.047, "structure_is_from": "the Materials Project"}], "energy_above_that_mixture_meV_per_atom": 229}, "measured": ["The calculation began from the structure of COD 4500145 (Wang et al., Crystal Growth & Design, 2011, doi:10.1021/cg101018b)."], "notes_on_the_results": {"notes": ["Its volume ends 6% smaller than in the measured structure from which it began. The calculation leaves out thermal and zero-point expansion.", "Through its 2 N and 2 S, Cu shares an edge with 1 Cu. That count leaves out C and I.", "The strongest bonds, judged by their lengths, form chains and single I atoms, and the shortest contact between those is H–H at 2.11 Å. That joins two of one kind of part, and not parts of different kinds. Between atoms other than H it is C–N at 3.21 Å.", "No moments survive from a start with parallel spins.", "The band gap is indirect, from the zone-boundary point k = (0.5, 0, −0.5) to Γ. The least direct gap lies at Γ. Here k is in the reciprocal axes of the conventional cell."]}, "run_times": {"relaxation_and_ground_state": ["The learned potential PET-MAD, first guess at the structure, which DFT may not use (72 atoms): 99 s on 4 vCPUs (AMD EPYC).", "r²SCAN+rVV10 single point, 3 runs (72 atoms, 12 k-points): from 13 s to 22 s (spin-polarised) on 16 vCPUs (AMD EPYC), summing to 57 s.", "r²SCAN+rVV10 relaxation, 6 runs (72 atoms): from 7 s (12 k-points, 2 steps) to 67 s (12 k-points, 17 steps) on 16 vCPUs (AMD EPYC), summing to 3.9 min.", "r²SCAN+rVV10 single point with band energies, 2 runs (72 atoms, 12 k-points): 23 s (bands at 29 k-points) and 62 s (bands at 83 k-points) on 16 vCPUs (AMD EPYC).", "r²SCAN+rVV10+SOC single point with band energies (72 atoms, 12 k-points, bands at 12 k-points): 45 s on 16 vCPUs (AMD EPYC).", "Together these used 2.0 vCPU-hours."]}}